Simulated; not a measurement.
{"formula": "Bi4As2Se3", "space_group": "P-3m1", "property": "one free layer's structure and bands, and the energy to peel it off the crystal", "method": {"name": "r²SCAN+rVV10, with HSE06 for the gap that is marked so", "program": "dft", "known_error": "In our tests its exfoliation energies lay within the wide scatter of measurements for three crystals and 35% under the one measurement for a fourth, the gaps of 11 monolayers were on average a fifth narrower than tunnelling spectra give on a substrate (which itself narrows them), and the ionisation energies of three dichalcogenides were within 0.15 eV of the usual values on a substrate, so that with the narrow gaps their affinities came out 0.4 to 0.6 eV too large, while wide-gap BN's ionisation energy was 1.5 eV too small. Those tests were all without HSE06."}, "notes": ["The layer's other figures leave out spin–orbit coupling.", "The shortest contact between the crystal's layers is Se–Se.", "The layer was relaxed with about 14 Å of vacuum between its images, keeping its symmetry, and wasn't tested for distortions or unstable vibrations. Its cell is converged to about 0.3% by its stress, with any steps made between relaxations in fixed cells.", "The space group and the ground state are the bulk crystal's, as are the sizes of the errors in the later notes, though their warnings about the method hold for the layer too.", "The remaining notes are on the crystal's structure and ground state.", "Without spin–orbit coupling, the gap in r²SCAN+rVV10 of a compound of Pb, Bi or Po can be far wider than the real one, as it is in PbTe and Bi₂Te₃.", "With spin–orbit coupling a gap in r²SCAN+rVV10 is usually too narrow, so it needn't be nearer the real one than the gap without."], "caution": "Some of these results are doubtful; see the notes after them.", "structure": {"free_layer": {"layer_group_in_its_standard_setting": "p-3m1", "cell": {"a": 4.164, "b": 4.164, "gamma": 120.0}, "columns": ["element", "x", "y", "height_Å"], "atoms": [["Bi", 0.0, 0.0, -5.477], ["Bi", 0.3333, 0.6667, -1.934], ["Bi", 0.6667, 0.3333, 1.934], ["Bi", 0.0, 0.0, 5.477], ["As", 0.6667, 0.3333, -3.518], ["As", 0.3333, 0.6667, 3.518], ["Se", 0.3333, 0.6667, -7.005], ["Se", 0.0, 0.0, 0.0], ["Se", 0.6667, 0.3333, 7.005]], "relaxed_in": "r²SCAN+rVV10"}, "bulk_crystal": {"cell": {"a": 4.174, "c": 16.701}, "sites": [["Bi", "2c", 0, 0, 0.3271], ["Bi", "2d", "1/3", "2/3", 0.1155], ["As", "2d", "1/3", "2/3", 0.7899], ["Se", "1a", 0, 0, 0], ["Se", "2d", "1/3", "2/3", 0.4186]], "relaxed_in": "r²SCAN+rVV10", "starting_structure": "a calculated one from the Alexandria database"}}, "values": {"exfoliation_energy_meV_per_Å2": 19.2, "exfoliation_energy_meV_per_atom": 32, "layer_band_gap_eV": 0.72, "layer_gap_is_direct": false, "layer_least_direct_gap_eV": 0.96, "layer_valence_top_at": "a point 0.1 of the way from Γ to K", "layer_conduction_bottom_at": "Γ", "layer_band_gap_hse06_eV": 0.82, "layer_band_gap_with_spin_orbit_eV": 0.0, "layer_ionisation_energy_eV": 5.75, "layer_electron_affinity_eV": 5.03, "layer_magnetic_order": "none", "layer_thickness_between_outermost_nuclei_Å": 14.01, "layer_strain_when_freed_percent": -0.2, "layer_spacing_in_the_crystal_Å": 16.7, "shortest_contact_between_layers_Å": 3.63}, "ground_state": {"method": "r²SCAN+rVV10", "program": "dft", "energy_above_hull_meV_per_atom": 30, "magnetic_order": "none"}, "notes_on_the_results": {"notes": ["Where the edges lie is less sure than the gap, since other valleys may come close.", "In HSE06, by the DFT code, at the same positions and without spin–orbit coupling, the layer's gap is 0.82 eV, indirect by 0.24 eV. The crystal's gap in HSE06 is 0.62 eV.", "In the DFT code's r²SCAN+rVV10, the layer's gap is none, or under 0.05 eV, with spin–orbit coupling and 0.72 eV without. The coupling may have inverted the bands, which wasn't tested."]}, "run_times": {"this_property": ["r²SCAN+rVV10 single point, 7 runs (9 atoms): from 14 s to 29 s (both of those: 192 k-points) on 4 vCPUs (Intel Xeon), summing to 2.2 min.", "r²SCAN+rVV10 single point (9 atoms, 192 k-points): 18 s on 16 vCPUs (Intel Xeon).", "r²SCAN+rVV10 relaxation in a fixed cell, 3 runs (9 atoms, 64 k-points, cell with vacuum): from 24 s (5 steps) to 49 s (3 steps) on 16 vCPUs (Intel Xeon), summing to 97 s.", "r²SCAN+rVV10 single point with band energies, 6 runs (9 atoms, 64 k-points, cell with vacuum): from 8 s (bands at 42 k-points) to 22 s (bands at 34 k-points) on 16 vCPUs (Intel Xeon), summing to 77 s.", "HSE06 single point with band energies, 2 runs (9 atoms, bands at 5 k-points): 2.3 min (98 k-points) and 2.7 min (49 k-points, cell with vacuum) on 16 vCPUs (Intel Xeon).", "r²SCAN+rVV10+SOC single point with band energies (9 atoms, 36 k-points, bands at 10 k-points, cell with vacuum): 40 s on 16 vCPUs (Intel Xeon).", "Together these used 2.5 vCPU-hours."]}}